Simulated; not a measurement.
{"title": "On GaF₃(01-12) at its fivefold site, one Ga atom takes 3 HCOO in exchange for the surface's halide", "sort": "ligand exchange", "process": "A model of a step in thermal atomic layer etching. Materials and reagents are varied systematically, so this pair needn't be a known or workable etch.", "surface": "GaF₃(01-12) at its fivefold site. The reacting atom is one of the top Ga atoms, chosen for its low coordination. It starts with 5 F as neighbours, of which no F is terminal.", "notation": "Each energy is that of its equation's right side less the left, so it's negative where energy is released. What isn't in square brackets is a gas.", "series": [{"series": "On fluorides and fluorinated surfaces, a metal atom takes 3 HCOO in exchange for the surface's halide", "what_changes": "the surface", "here": "GaF₃(01-12) at its fivefold site"}, {"series": "On surfaces of GaF₃, a metal atom takes 3 HCOO in exchange for the surface's halide", "what_changes": "the face or the site", "here": "GaF₃(01-12) at its fivefold site"}, {"series": "On the fivefold site of the (01-12) face of a trifluoride of corner-sharing octahedra, a metal atom takes 3 HCOO in exchange for the surface's halide", "what_changes": "the compound", "here": "GaF₃"}, {"series": "On GaF₃(01-12) at its fivefold site, one Ga atom takes 3 of an anionic ligand in exchange for the surface's halide", "what_changes": "the ligand", "here": "HCOO"}, {"series": "On GaF₃(01-12) at its fivefold site, one Ga atom takes one HCOO after another", "what_changes": "their number", "here": 3}, {"series": "On fluorides and fluorinated surfaces, a metal atom takes as many HCOO as its valence", "what_changes": "the surface", "here": "GaF₃(01-12) at its fivefold site"}], "method": {"slab": "The slab was cut from the crystal, at r²SCAN+rVV10's lattice, as a stoichiometric and nonpolar one whose ending the learned potential PET-MAD chose. Both its sides were relaxed in r²SCAN+rVV10 before its lowest atoms were held. For this record DFT relaxed all but the 56 held atoms of the slab's 192 (Ga₄₈F₁₄₄), in a periodic cell of 14.21 by 14.21 Å at 86° (2.01 nm²) that is 30 Å high.", "dft": "Plane-wave PAW DFT in our DFT code, with a cutoff of 570 eV (around which the plane waves fade out), the Γ point alone, Gaussian smearing of 0.02 eV and a dipole correction. Each gas is one molecule in a box, at the same cutoff. Structures were converged on r²SCAN+rVV10's own forces, to 0.03 eV/Å unless a doubt says otherwise, by our optimiser, in which a learned potential only chooses the next point. Each energy is then a single point with a search for lower electronic states, magnetic ones included. The values in HSE06-D3(BJ), rev-vdW-DF2, RPBE and ωB97M-V are such single points on r²SCAN+rVV10's structures, and not those methods' own minima or saddles. RPBE has no dispersion term, so can put a state that dispersion binds, as it does a large adsorbed molecule, far too high.", "search": "Each changed surface was searched with the potential PET-MAD-S 1.6, learned from r²SCAN without spin, with D3(BJ) added, in 432 to 576 relaxations from random starts, short hot dynamics, ligands placed anew and hops of anions. Only forms in which every ligand is whole and bonded to the reacting atom, and no other metal atom has moved by over 1.6 Å, were counted. Those counts include a deeper search, from new starts and with more moves of anions, for the surface with 2 HCOO on its Ga atom and 2 F fewer, the surface with 3 HCOO on its Ga atom and 3 F fewer and the surface without its Ga atom and 3 F. The vacancy was also searched without the limit on moves. More starts were then made from these states' forms and their relatives' (with other ligands, or more or fewer, on this slab or a like one), and most were first relaxed and ranked with a second learned potential. Such a start led DFT to the given form of [the surface without its Ga atom and 3 F, with its other metal atoms free to change sites]. This record's counts and times leave out that ranking, and the starts that weren't kept. Molecules' shapes and spins were searched with the learned potential OrbMol-v2. DFT relaxed the lowest one or few of each, and its own lowest is given. A lower form may exist.", "crystal": "The bulk crystal is GaF₃ in the space group R-3c, relaxed in r²SCAN+rVV10, with a 5×5×5 mesh of k-points."}, "known_errors": ["This sort missed our check against the temperatures at which chlorosilanes and TiCl₄ begin to etch fluoride powders, which tests only an order. Over 17 cases, the energy of an atom's whole removal from one flat face in r²SCAN+rVV10 put 28 of 38 like pairs (74%) in the measured order, where the mark was 75% and chance gives 50%. Those cases rest on seven slabs, and no other ligand or sort of surface was tested.", "A search with twice the effort and another seed led DFT to a form of one of the changed surfaces over 0.1 eV lower in 11 of 46 repeated cases (by up to 1.33 eV). Those repeats were made without any deeper search. On halides, slabs with 1.5 to 2.1 times the atoms changed 12 cases' energies by 0.076 eV on average (2.1% of their mean size), and by at most 0.22. VASP, on the same structures and where it found the same total moments, changed 26 cases' energies by 0.035 eV on average (1.3% of their mean size), and by at most 0.18. A finer k-mesh changed 24 cases' energies by 0.007 eV on average (0.2% of their mean size), and by at most 0.08.", "With two or more ligands on the atom, one search alone can miss a far lower form. ", "Molecules and crystals passed our check of the changes between like cases, against measured or tabulated enthalpies, which include the vibrations that these energies lack. r²SCAN+rVV10's mean errors, with their shares of the enthalpies' mean size, were 0.17 eV (5%) for 19 sublimations of halides, 0.10 eV (9%) for 13 gaseous dimers and adducts, 0.31 eV (33%) for 9 gas reactions that each exchange two to four F for Cl (half of it from InF₃ alone) and 0.33 eV (35%) for 4 reactions that form gaseous acetylacetonates. In the first two groups its values mostly lie above the enthalpies. On r²SCAN+rVV10's structures the four shares were 4, 8, 50 and 52% in HSE06-D3(BJ); 11, 10, 39 and 46% in rev-vdW-DF2; 43, 42, 41 and 53% in RPBE; 4, 5, 35 and 24% in ωB97M-V.", "Energies are electronic ones, extrapolated to no smearing, with no zero-point, thermal or entropy terms and no spin–orbit coupling. They hold for this slab and coverage, and the slab's size wasn't varied for this case.", "These are differences between minima. No barrier was calculated, nor any decomposition of the ligands, and each gas is the one written molecule, though some would condense or form larger ones."], "values": [{"quantity": "energy to take up the last ligand from its acid", "definition": "[the surface with 2 HCOO on its Ga atom and 2 F fewer] + HCOOH → [the surface with 3 HCOO on its Ga atom and 3 F fewer] + HF", "eV": {"r²SCAN+rVV10": 0.29, "HSE06-D3(BJ)": 0.46, "rev-vdW-DF2": 0.41, "RPBE": 1.13, "ωB97M-V": 0.26}, "agreement": "The 4 methods with dispersion agree on the sign, and span 0.20 eV, or 69% of r²SCAN+rVV10's value. RPBE, without dispersion, has the same sign as r²SCAN+rVV10."}, {"quantity": "energy for the atom to leave with its ligands", "definition": "[the surface with 3 HCOO on its Ga atom and 3 F fewer] → [the surface without its Ga atom and 3 F] + Ga(HCOO)₃", "eV": {"r²SCAN+rVV10": 5.27, "HSE06-D3(BJ)": 4.43, "rev-vdW-DF2": 3.98, "RPBE": 1.02, "ωB97M-V": 5.17}, "agreement": "The 4 methods with dispersion agree on the sign, and span 1.29 eV, or 24% of r²SCAN+rVV10's value. RPBE, without dispersion, has the same sign as r²SCAN+rVV10."}, {"quantity": "energy for the atom to leave as its plain halide", "definition": "[the starting surface] → [the surface without its Ga atom and 3 F] + GaF₃", "eV": {"r²SCAN+rVV10": 4.76, "HSE06-D3(BJ)": 4.23, "rev-vdW-DF2": 3.73, "RPBE": 2.28, "ωB97M-V": 4.55}, "agreement": "The 4 methods with dispersion agree on the sign, and span 1.03 eV, or 22% of r²SCAN+rVV10's value. RPBE, without dispersion, has the same sign as r²SCAN+rVV10."}, {"quantity": "energy of the whole removal from this site", "definition": "[the starting surface] + 3 HCOOH → [the surface without its Ga atom and 3 F] + Ga(HCOO)₃ + 3 HF", "eV": {"r²SCAN+rVV10": 4.03, "HSE06-D3(BJ)": 3.64, "rev-vdW-DF2": 3.21, "RPBE": 2.18, "ωB97M-V": 3.9}, "agreement": "The 4 methods with dispersion agree on the sign, and span 0.82 eV, or 20% of r²SCAN+rVV10's value. RPBE, without dispersion, has the same sign as r²SCAN+rVV10."}, {"quantity": "energy of the vacancy's healing", "definition": "[the surface without its Ga atom and 3 F] → [the surface without its Ga atom and 3 F, with its other metal atoms free to change sites]", "eV": {"r²SCAN+rVV10": -1.06, "HSE06-D3(BJ)": -1.05, "rev-vdW-DF2": -1.06, "RPBE": -1.36, "ωB97M-V": -1.1}, "agreement": "The 4 methods with dispersion agree on the sign, and span 0.05 eV, or 5% of r²SCAN+rVV10's value. RPBE, without dispersion, has the same sign as r²SCAN+rVV10."}, {"quantity": "energy of the whole removal from the bulk crystal", "definition": "[one Ga atom's share of the bulk crystal] + 3 HCOOH → Ga(HCOO)₃ + 3 HF", "eV": {"r²SCAN+rVV10": 2.2, "HSE06-D3(BJ)": 1.94, "rev-vdW-DF2": 1.69, "RPBE": 1.04, "ωB97M-V": 2.1}, "agreement": "The 4 methods with dispersion agree on the sign, and span 0.51 eV, or 23% of r²SCAN+rVV10's value. RPBE, without dispersion, has the same sign as r²SCAN+rVV10."}], "notes": ["In the search for the surface with 2 HCOO on its Ga atom and 2 F fewer, the learned potential met a form 1.08 eV below its own lowest, in which a ligand broke up or bonded to another atom than a metal's, and which DFT didn't calculate. That form was passed over, so the state may be metastable.", "In the search for the surface with 3 HCOO on its Ga atom and 3 F fewer, the learned potential met a form 1.32 eV below its own lowest, in which a ligand broke up or bonded to another atom than a metal's, and which DFT didn't calculate. That form was passed over, so the state may be metastable.", "The energies of leaving and removal are to the vacancy at the atom's own site. Adding the energy of healing gives them once its neighbours have moved."], "states": {"about": "All of these are r²SCAN+rVV10's, unless a key names another method. An atom's number is its place in the cell, and a bonded neighbour is any atom within about 1.3 times the sum of the covalent radii. A slab's gap and edges are those of the whole thin slab at its k-points, surface states and underside included, so they aren't the material's own. Where a molecule has no bound empty level, its LUMO is a state of its box. The dipole is the whole cell's, and is positive where its positive end is on top. Numbers differ from state to state. Positions are those of the reacting atom, its ligands and their bonded neighbours, or of the atoms around a vacancy, with the vacuum along +z.", "each": [{"state": "the starting surface", "formula": "Ga₄₈F₁₄₄", "bonded_neighbours_Å": {"Ga44": "F173 1.83, F96 1.84, F172 1.84, F171 1.85, F175 1.85"}, "bonds_that_tie_it_to_the_surface_Å": {"Ga44": [1.83, 1.84, 1.84, 1.85, 1.85]}, "bader_charges_e": {"Ga44": 2.23}, "gap_eV": {"r²SCAN+rVV10": 4.49, "HSE06-D3(BJ)": 6.03}, "band_edges_from_the_vacuum_eV": {"r²SCAN+rVV10": {"highest_filled": -10.25, "lowest_empty": -5.76}, "HSE06-D3(BJ)": {"highest_filled": -11.43, "lowest_empty": -5.4}}, "dipole_e_Å": 0.0, "positions_Å": "Ga44 1.17 7.77 14.68; F96 -0.48 7.32 15.37; F171 2.97 8.10 14.45; F172 1.01 9.45 15.44; F173 0.60 8.18 12.99; F175 1.55 5.98 14.48"}, {"state": "the surface with 2 HCOO on its Ga atom and 2 F fewer", "formula": "Ga₄₈C₂H₂O₄F₁₄₂", "other_starts_relaxed_by_dft_lie_higher_by_eV": [0.09], "bonded_neighbours_Å": {"Ga44": "F174 1.89, F181 1.89, F171 1.91, F172 1.91, O195 1.92, O191 1.96"}, "bonds_that_tie_it_to_the_surface_Å": {"Ga44": [1.89, 1.89, 1.91, 1.91]}, "ligands'_bonds_to_metal_atoms_Å": ["HCOO: O191–Ga44 1.96, O193–Ga46 1.89", "HCOO: O195–Ga44 1.92, O197–Ga15 1.93"], "rise_from_its_starting_place_Å": 0.22, "bader_charges_e": {"Ga44": 2.2, "O191": -1.26, "O193": -1.24, "O195": -1.25, "O197": -1.19, "sum over the ligands": -1.23}, "gap_eV": {"r²SCAN+rVV10": 4.48, "HSE06-D3(BJ)": 6.02}, "dipole_e_Å": 1.09}, {"state": "the surface with 3 HCOO on its Ga atom and 3 F fewer", "formula": "Ga₄₈C₃H₃O₆F₁₄₁", "other_starts_relaxed_by_dft_lie_higher_by_eV": [0.27, 0.64, 0.81, 0.97, 0.97], "bonded_neighbours_Å": {"Ga44": "F180 1.88, F171 1.89, F173 1.89, O194 1.90, O190 1.96, O198 2.16"}, "bonds_that_tie_it_to_the_surface_Å": {"Ga44": [1.88, 1.89, 1.89]}, "ligands'_bonds_to_metal_atoms_Å": ["HCOO: O190–Ga44 1.96, O192–Ga46 1.90", "HCOO: O194–Ga44 1.90, O196–Ga15 1.96", "HCOO: O198–Ga44 2.16, O198–Ga48 2.02, O200–Ga29 1.99"], "rise_from_its_starting_place_Å": 0.25, "bader_charges_e": {"Ga44": 2.18, "O190": -1.26, "O192": -1.23, "O194": -1.26, "O196": -1.19, "O198": -1.27, "O200": -1.21, "sum over the ligands": -1.92}, "gap_eV": {"r²SCAN+rVV10": 4.48, "HSE06-D3(BJ)": 6.03}, "band_edges_from_the_vacuum_eV": {"r²SCAN+rVV10": {"highest_filled": -9.02, "lowest_empty": -4.54}, "HSE06-D3(BJ)": {"highest_filled": -10.17, "lowest_empty": -4.14}}, "dipole_e_Å": 1.36, "positions_Å": "Ga15 -2.89 7.75 15.02; Ga29 -2.00 11.24 14.86; Ga44 1.35 7.76 14.94; Ga46 4.80 7.79 14.98; Ga48 1.48 11.52 14.91; F171 0.72 8.12 13.19; F173 1.67 5.96 14.43; F180 3.06 8.29 14.35; O190 2.07 7.68 16.76; C191 3.16 7.99 17.30; O192 4.28 8.19 16.76; H193 3.14 8.10 18.39; O194 -0.39 7.27 15.51; C195 -0.89 7.33 16.67; O196 -2.08 7.70 16.80; H197 -0.30 7.06 17.55; O198 0.75 9.74 15.53; C199 -0.03 10.01 16.55; O200 -1.07 10.66 16.51; H201 0.28 9.59 17.52"}, {"state": "HCOOH", "formula": "CH₂O₂", "bonded_neighbours_Å": {"H1": "O2 0.97"}, "bader_charges_e": {"H1": 0.59, "O4": -1.21}}, {"state": "HF", "formula": "HF", "bonded_neighbours_Å": {"H1": "F2 0.92"}, "bader_charges_e": {"H1": 0.72, "F2": -0.72}}, {"state": "the surface without its Ga atom and 3 F", "formula": "Ga₄₇F₁₄₁", "other_starts_relaxed_by_dft_lie_higher_by_eV": [0.08, 0.1, 0.12, 0.19], "bonded_neighbours_Å": {"F170": "Ga40 1.77", "F172": "Ga44 1.72", "F95": "Ga15 1.73", "Ga47": "F180 1.72, F158 1.84, F173 1.89, F166 1.92, F76 1.93", "Ga44": "F172 1.72, F168 1.85, F169 1.89, F98 1.91, F171 1.92", "Ga45": "F179 1.72, F140 1.83, F127 1.86, F148 1.94, F167 1.97", "Ga31": "F174 1.86, F138 1.87, F141 1.90, F139 1.91, F137 1.92, F140 1.94"}, "gap_eV": {"r²SCAN+rVV10": 4.33, "HSE06-D3(BJ)": 5.87}, "dipole_e_Å": 0.64, "positions_Å": "Ga31 8.52 7.81 14.83; Ga44 1.09 4.17 14.93; Ga45 5.00 7.67 15.12; Ga47 1.45 11.27 14.92; F95 12.64 7.85 16.36; F170 0.66 8.26 12.97; F172 1.39 5.84 15.25"}, {"state": "Ga(HCOO)₃", "formula": "GaC₃H₃O₆", "bonded_neighbours_Å": {"Ga1": "O8 2.01, O6 2.01, O12 2.01, O10 2.01, O4 2.01, O2 2.01, C7 2.33, C11 2.33, C3 2.33"}, "bader_charges_e": {"Ga1": 1.97, "O2": -1.22, "O4": -1.22, "O6": -1.22, "O8": -1.22, "O10": -1.22, "O12": -1.22}, "homo_lumo_gap_eV": {"r²SCAN+rVV10": 6.27, "HSE06-D3(BJ)": 7.65}, "positions_Å": "Ga1 7.76 9.07 8.92; O2 6.65 8.70 10.56; C3 6.98 9.84 10.98; O4 7.74 10.56 10.27; H5 6.62 10.21 11.95; O6 7.95 7.19 8.23; C7 9.07 7.14 8.82; O8 9.47 8.15 9.47; H9 9.68 6.24 8.78; O10 8.43 10.08 7.32; C11 7.23 10.22 6.97; O12 6.31 9.73 7.69; H13 6.98 10.76 6.05"}, {"state": "GaF₃", "formula": "GaF₃", "bonded_neighbours_Å": {"Ga1": "F4 1.72, F2 1.72, F3 1.72"}, "bader_charges_e": {"Ga1": 2.07, "F4": -0.69}}, {"state": "the surface without its Ga atom and 3 F, with its other metal atoms free to change sites", "formula": "Ga₄₇F₁₄₁", "other_starts_relaxed_by_dft_lie_higher_by_eV": [0.74, 0.94, 0.95, 1.15, 1.26], "bonded_neighbours_Å": {"F172": "Ga45 1.95, Ga44 1.96", "Ga45": "F95 1.85, F170 1.86, F169 1.90, F172 1.95, F97 1.98, F96 1.99", "F169": "Ga45 1.90, Ga47 1.97", "F170": "Ga45 1.86, Ga40 1.89", "F95": "Ga45 1.85, Ga15 1.92", "Ga15": "F174 1.71, F179 1.89, F99 1.90, F177 1.91, F95 1.92", "Ga31": "F139 1.72, F138 1.84, F137 1.90, F166 1.91, F127 2.01", "Ga16": "F102 1.85, F101 1.87, F100 1.89, F177 1.90, F99 1.91, F98 1.93"}, "gap_eV": {"r²SCAN+rVV10": 4.44, "HSE06-D3(BJ)": 5.98}, "dipole_e_Å": 0.3}]}, "run_times": ["r²SCAN+rVV10 relaxation in our DFT code, with the learned potential PET-MAD choosing the steps, 20 runs (188 to 201 atoms): 59 to 593 s each on 16 vCPUs (AMD EPYC, AMD EPYC 9755, Intel Xeon).", "r²SCAN+rVV10 single point in our DFT code, with a search for lower electronic states, 20 runs (188 to 201 atoms): 98 to 519 s each on 16 vCPUs (AMD EPYC, AMD EPYC 9755, Intel Xeon, Intel Xeon 6975P-C).", "search for low forms with the learned potential PET-MAD and D3(BJ), 9 runs (188 to 201 atoms): 2,056 to 7,136 s each on 16 vCPUs (AMD EPYC, Intel Xeon).", "search for low forms with the learned potential PET-MAD and D3(BJ) (192 atoms): 2,441 s on 32 vCPUs (Intel Xeon).", "rev-vdW-DF2 single point in our DFT code, with a search for lower electronic states, 5 runs (188 to 201 atoms): 71 to 220 s each on 16 vCPUs (AMD EPYC, AMD EPYC 9755).", "RPBE single point in our DFT code, with a search for lower electronic states, 5 runs (188 to 201 atoms): 50 to 349 s each on 16 vCPUs (AMD EPYC, AMD EPYC 9755, Intel Xeon, Intel Xeon 6975P-C).", "HSE06-D3(BJ) single point in our DFT code, with a search for lower electronic states, 2 runs (188 to 192 atoms): 20 to 21 s each on one H200.", "ωB97M-V single point in our DFT code, with a search for lower electronic states (192 atoms): 58 s on one H200.", "HSE06-D3(BJ) single point in our DFT code, with a search for lower electronic states, 3 runs (188 to 201 atoms): 21 to 25 s each on one H100.", "ωB97M-V single point in our DFT code, with a search for lower electronic states, 4 runs (188 to 201 atoms): 59 to 77 s each on one H100.", "search for a molecule's low forms with the learned potential OrbMol-v2, 4 runs (2 to 13 atoms): 11 to 34 s each on 8 vCPUs (AMD EPYC).", "r²SCAN+rVV10 relaxation of a molecule in our DFT code, with the learned potential OrbMol-v2 choosing the steps, 4 runs (2 to 13 atoms): 12 to 56 s each on 16 vCPUs (AMD EPYC).", "r²SCAN+rVV10 single point of a molecule in our DFT code, with a search for lower electronic states, 3 runs (2 to 5 atoms): 29 to 40 s each on 8 vCPUs (AMD EPYC).", "rev-vdW-DF2 single point of a molecule in our DFT code, with a search for lower electronic states, 3 runs (2 to 5 atoms): 18 to 21 s each on 8 vCPUs (AMD EPYC).", "RPBE single point of a molecule in our DFT code, with a search for lower electronic states, 3 runs (2 to 5 atoms): 9 to 13 s each on 8 vCPUs (AMD EPYC).", "HSE06-D3(BJ) single point of a molecule in our DFT code, with a search for lower electronic states, 3 runs (2 to 5 atoms): 19 to 28 s each on 8 vCPUs (AMD EPYC).", "ωB97M-V single point of a molecule in our DFT code, with a search for lower electronic states, 3 runs (2 to 5 atoms): 61 to 72 s each on 8 vCPUs (AMD EPYC).", "r²SCAN+rVV10 single point of a molecule in our DFT code, with a search for lower electronic states (13 atoms): 42 s on 16 vCPUs (AMD EPYC).", "rev-vdW-DF2 single point of a molecule in our DFT code, with a search for lower electronic states (13 atoms): 32 s on 16 vCPUs (AMD EPYC).", "RPBE single point of a molecule in our DFT code, with a search for lower electronic states (13 atoms): 22 s on 16 vCPUs (AMD EPYC).", "HSE06-D3(BJ) single point of a molecule in our DFT code, with a search for lower electronic states (13 atoms): 11 s on one H100.", "ωB97M-V single point of a molecule in our DFT code, with a search for lower electronic states (13 atoms): 21 s on one H100.", "r²SCAN+rVV10 single point of the bulk crystal in our DFT code, with a search for lower electronic states (8 atoms): 5 s on 16 vCPUs (AMD EPYC).", "rev-vdW-DF2 single point of the bulk crystal in our DFT code, with a search for lower electronic states (8 atoms): 5 s on 16 vCPUs (AMD EPYC).", "RPBE single point of the bulk crystal in our DFT code, with a search for lower electronic states (8 atoms): 4 s on 16 vCPUs (AMD EPYC).", "HSE06-D3(BJ) single point of the bulk crystal in our DFT code, with a search for lower electronic states (8 atoms): 56 s on 16 vCPUs (AMD EPYC).", "ωB97M-V single point of the bulk crystal in our DFT code, with a search for lower electronic states (8 atoms): 18 s on one H200."]}